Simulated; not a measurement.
{"formula": "BaSc(AsO4)2", "space_group": "C2/m", "property": "refractive index and optical absorption", "method": {"name": "r²SCAN by independent particles, moved to HSE06's gap, without excitons, local fields, phonons or spin–orbit coupling", "program": "dft", "known_error": "We have no test on magnets, and in our tests on 54 other crystals with direct gaps over 1.2 eV, it missed the refractive index measured below the gap by 3% on average."}, "notes": ["In a magnet one shift for all transitions is crude, and those within an ion's own shell, which colour many such crystals, are missing. Local fields, which are strong in a molecule or a molecular ion, would lower the index most along its bonds, and can halve the birefringence.", "The onsets share the error of HSE06's gap. We have no test on such magnets, and in our tests on 44 magnetic insulators of 3d metals HSE06 missed the measured gap by 0.7 eV on average.", "Coordinates of k are in the reciprocal axes of the conventional cell.", "The remaining notes are on the crystal's structure and ground state.", "Where the moments lie on non-metals, the gap in r²SCAN can be far narrower than a hybrid functional's.", "r²SCAN can choose the wrong magnetic order, or give one to a crystal that really has none."], "caution": "The crystal's structure or ground state is in some doubt; see the notes after the results.", "structure": {"cell": {"a": 9.549, "b": 5.579, "c": 7.271, "beta": 96.62}, "sites": [["Ba", "2a", 0, 0, 0], ["Sc", "2c", 0, 0, 0.5], ["As", "4i", 0.3454, 0, 0.7426], ["O", "4i", 0.169, 0, 0.7116], ["O", "4i", 0.3813, 0, 0.9819], ["O", "8j", 0.0875, 0.2477, 0.3335]], "relaxed_in": "r²SCAN", "starting_structure": "a calculated one from the Alexandria database"}, "values": {"refractive_index_at_long_wavelengths": 1.78, "electronic_permittivity": 3.17, "refractive_index_at_589_nm": 1.86, "refractive_index_at_589_nm_by_polarisation": {"at 17° from c": 1.72, "along b": 1.73, "at 23° from a": 2.09}, "birefringence_at_long_wavelengths": 0.237, "birefringence_at_589_nm": 0.37, "abbe_number": 10, "onset_of_direct_absorption_at_1_per_μm_eV": 3.01, "onset_above_band_gap_eV": 0.45, "onset_of_direct_absorption_at_10_per_μm_eV": 3.19, "direct_absorption_at_589_nm_per_μm": 0, "efficiency_of_an_ideal_solar_cell_0.5_μm_thick_by_direct_absorption_percent": 4.2}, "ground_state": {"method": "r²SCAN", "program": "dft", "energy_above_hull_meV_per_atom": 98, "magnetic_order": "ferromagnetic", "kind_of_order_is_decided_in_this_method": false}, "notes_on_the_results": {"notes": ["Every transition is moved up by 1.38 eV, which makes the least direct gap 2.88 eV, as in HSE06. The band gap in HSE06 is 2.56 eV, and without phonons nothing is absorbed between the two.", "The transition across r²SCAN's least direct gap, at the zone-boundary point k = (0, 0, 0.5), is forbidden or nearly so: its Kane energy 2|p|²/m is under 0.01 eV. No transition at that point up to 3.0 eV higher has a mean Kane energy of 1 eV.", "Some polarisation reaches 1 per μm at 2.93 eV, and each has done so by 3.56 eV. But they don't all reach it at once until 4.38 eV.", "Up to 10 eV, the mean ε₂, smoothed by 0.1 eV, has peaks of 2.4 at 3.3 eV and 3.3 at 8.3 eV.", "Sunlight (AM1.5G) offers 5.5 mA/cm² above the band gap of 2.56 eV, of which a film 500 nm thick on a mirror, with no reflection at its front, absorbs 2.0 by direct transitions. With only the radiative loss of a perfect absorber with that gap, a film's efficiency would be 4.2%. With so indirect a gap a real film also absorbs with a phonon's help, as silicon does, and could be far more efficient.", "The remaining notes are on the crystal's structure and ground state.", "The crystal's relaxation began in space group P-3m1 with 12 atoms in the primitive cell, and didn't keep that symmetry.", "The magnetic order is undecided, since the lowest states are too close to rank with confidence.", "The gap depends on the order: in r²SCAN and on the same k-points, another state, with opposed spins and no net moment, has a gap that is 0.08 eV wider."]}, "run_times": {"this_property": ["HSE06 single point with band energies (12 atoms, 36 k-points, bands at 3 k-points, spin-polarised): 20 s on 16 vCPUs (Intel Xeon).", "r²SCAN single point with independent-particle optics (12 atoms, 192 k-points, 100 bands, k·p interpolation between the k-points, spin-polarised): 52 s on 16 vCPUs (Intel Xeon).", "r²SCAN single point with independent-particle optics (12 atoms, 192 k-points, 1 k-point for the optics, 27 empty bands, spin-polarised): 41 s on 16 vCPUs (Intel Xeon).", "Together these used 30 vCPU-minutes."]}}